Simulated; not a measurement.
{"formula": "Sr3TeSe2", "space_group": "Immm", "property": "Bader charges", "method": {"name": "r²SCAN+rVV10, with Bader's analysis of the density", "program": "our DFT code", "known_error": "In our tests on over 100 crystals, our DFT code's and VASP's mean charges of an element differed by 0.01 e in the median, and by about 0.3 e at most, in perchlorates, where our DFT code's match a calculation with all the electrons."}, "notes": ["A Bader charge is not an oxidation state: in a salt it's usually smaller, and in an alloy it also counts how the atoms share the space.", "Our own script averages the atoms' charges, and gives any maximum of the density on a bond between two like atoms of a non-metal or metalloid to those atoms.", "The values leave out spin–orbit coupling.", "The remaining notes are on the crystal's structure and ground state.", "The gap in r²SCAN+rVV10 is typically 20 to 30% too narrow, by our tests.", "With spin–orbit coupling a gap in r²SCAN+rVV10 is usually too narrow, so it needn't be nearer the real one than the gap without."], "caution": "The crystal's structure or ground state is in some doubt; see the notes after the results.", "structure": {"cell": {"a": 4.504, "b": 6.409, "c": 13.557}, "sites": [["Sr", "2a", 0, 0, 0], ["Sr", "4i", 0, 0, 0.3231], ["Te", "2d", 0.5, 0, 0.5], ["Se", "4j", 0.5, 0, 0.1651]], "relaxed_in": "r²SCAN+rVV10", "starting_structure": "a calculated one from the Alexandria database"}, "values": {"mean_charges_e": {"Sr": 1.5, "Te": -1.46, "Se": -1.52}, "mean_basin_volumes_Å3": {"Sr": 19.9, "Te": 50.1, "Se": 42.8}}, "ground_state": {"method": "r²SCAN+rVV10", "program": "our DFT code", "energy_above_hull_meV_per_atom": 22, "magnetic_order": "none"}, "notes_on_the_results": {"notes": ["The remaining notes are on the crystal's structure and ground state.", "Another structure of this formula, one from OQMD in space group P-3m1, lies 7 meV per atom below the crystal."]}, "run_times": {"this_property": ["Our DFT code, r²SCAN+rVV10 single point with Bader charges (6 atoms, 192 k-points): 18 s on 4 vCPUs (AMD EPYC)."]}}